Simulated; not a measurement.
{"formula": "Pb5S2I6", "space_group": "C2/m", "property": "relaxed structure and ground state", "method": {"name": "optB86b-vdW", "program": "VASP 6.6.1", "in_general": "The crystal is relaxed with density functional theory in VASP, a plane-wave PAW code, using optB86b-vdW, a nonlocal van der Waals functional, with spin. DFT starts from a learned potential's guess (PET-MAD or PET-OMat) where that lies near the starting structure, and from the starting structure too where the guess goes far. A few collinear magnetic orders are tried wherever a moment survives, and the relaxation keeps the starting symmetry unless such an order lowers it. All this is at 0 K, for perfectly ordered crystals, without zero-point energy, spin–orbit coupling or a Hubbard U. VASP gives the energies, forces and stresses, and our own optimiser moves the atoms and the cell, with the stress corrected for the finite cutoff.", "caveats": ["Spin–orbit coupling, which is left out, may narrow this gap. In our tests on 186 insulators with lead, pooled over methods from PBE and r²SCAN to hybrids and G₀W₀, it took 0.3 eV off the gap in the median, and up to 1.4."]}, "values": {"volume_Å3_per_atom": 35.74, "density_g_per_cm3": 6.65, "formation_energy_eV_per_atom": -0.614, "band_gap_eV": 1.74, "least_direct_gap_eV": 1.74, "magnetic_order": "none"}, "structure": {"cell": {"a": 14.393, "b": 4.446, "c": 14.664, "beta": 97.96}, "sites": [["Pb", "2a", 0, 0, 0], ["Pb", "4i", 0.1259, 0, 0.4638], ["Pb", "4i", 0.2156, 0, 0.762], ["S", "4i", 0.2809, 0, 0.5956], ["I", "4i", 0.1183, 0, 0.2042], ["I", "4i", 0.3616, 0, 0.0642], ["I", "4i", 0.4275, 0, 0.3553]], "relaxed_in": "optB86b-vdW", "starting_structure": "a measured one from the Crystallography Open Database", "before_relaxation": {"space_group": "C2/m", "cell": {"a": 14.338, "b": 4.437, "c": 14.552, "beta": 98.04}, "sites": [["Pb", "2a", 0, 0, 0], ["Pb", "4i", 0.1266, 0, 0.4633], ["Pb", "4i", 0.2164, 0, 0.7606], ["S", "4i", 0.2803, 0, 0.5943], ["I", "4i", 0.1185, 0, 0.2043], ["I", "4i", 0.3637, 0, 0.064], ["I", "4i", 0.4266, 0, 0.3565]]}}, "measured": ["Measured at an unlisted temperature: a = 14.338 Å, b = 4.437 Å, c = 14.552 Å and β = 98.04° (Zeitschrift für Naturforschung B 25, 223, 1970; COD 7222854). The relaxed volume is 1.4% larger. In the measured cell, the relaxed fractional coordinates put every atom within 0.04 Å of its measured place."], "notes_on_the_results": {"notes": ["Relaxed Pb₅S₂I₆: space group C2/m, 13 atoms in the primitive cell, 35.74 Å³ per atom, 6.65 g/cm³", "Neighbours: Pb1 has 6 I (4 at 3.21 and 2 at 3.23 Å) [PbI₆ octahedron]. Pb2 has 3 S (1 at 2.74 and 2 at 2.80 Å) and 5 I (2 at 3.62 and 3 at 3.79 Å). Pb3 has 1 S at 2.73 Å and 6 I (2 at 3.25, 2 at 3.34 and 2 at 3.67 Å). S has 4 Pb (1 at 2.73, 1 at 2.74 and 2 at 2.80 Å). I1 has 4 Pb (1 at 3.23, 2 at 3.25 and 1 at 3.79 Å). I2 has 4 Pb (2 at 3.21 and 2 at 3.67 Å, the nearest two 88° apart). I3 has 6 Pb (2 at 3.34, 2 at 3.62 and 2 at 3.79 Å). The shortest Pb–Pb distance is 3.91 Å.", "The strongest bonds, judged by their lengths, form a three-dimensional network, which would be layers without the Pb–I bonds of 3.67 Å or more.", "Formation energy: −0.614 eV per atom, from fcc Pb (space group Fm-3m), orthorhombic S₈ (space group Fddd) and solid I₂ (space group Cmce).", "Magnetism: no moments survive from a start with parallel spins.", "Band gap (optB86b-vdW): 1.74 eV, direct, at the zone-boundary point k = (1, 0, 0). Spin–orbit coupling, which is left out, may narrow this gap. In our tests on 186 insulators with lead, pooled over methods from PBE and r²SCAN to hybrids and G₀W₀, it took 0.3 eV off the gap in the median, and up to 1.4. Here k is in the reciprocal axes of the conventional cell."]}, "run_times": {"this_calculation": ["VASP, optB86b-vdW single point (13 atoms, 15 k-points, spin-polarised, light settings): 1.7 min on 16 vCPUs (AMD EPYC).", "The learned potential PET-OMat, finite-difference Hessian to precondition DFT's relaxation, 2 runs (13 atoms): 9 s each on 4 vCPUs (AMD EPYC).", "VASP, optB86b-vdW relaxation, 2 runs (13 atoms): 5.2 min (48 k-points, 3 steps) and 7.0 min (15 k-points, 5 steps) on 16 vCPUs (AMD EPYC).", "VASP, optB86b-vdW single point with band energies (13 atoms, 24 k-points, bands at 73 k-points): 4.3 min on 16 vCPUs (AMD EPYC).", "Together these used 4.9 vCPU-hours."]}}